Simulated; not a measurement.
{"formula": "Mn3Ir4Al", "space_group": "Pmmm", "property": "plasma frequency and Fermi velocity", "method": {"name": "r²SCAN", "program": "The DFT code and BoltzTraP2 26.3.1", "known_error": "In our tests on 28 metals, its plasma frequencies missed the measured ones by 13% in the median and were mostly too high, most of all in the magnets Fe and FeSn, at 1.7 and 2.6 times the measured."}, "notes": ["BoltzTraP2 interpolated the bands from 7920 irreducible k-points. The sums over the Fermi surface are at 300 K, without spin–orbit coupling. The plasma frequency is Drude's, unscreened. All electrons are taken to have one mean free path λ, which isn't calculated. Correlations that make electrons heavier are left out.", "These are the figures of the magnetic order that is given, and can change much with that order.", "The remaining notes are on the crystal's structure and ground state.", "r²SCAN can give a metal moments that are too large, or that the real one lacks, and can choose the wrong order.", "r²SCAN's large moments on Mn made several metals' volumes over 5% too large in our tests."], "caution": "The crystal's structure or ground state is in some doubt; see the notes after the results.", "values": {"plasma_frequency_eV": 3.21, "rms_fermi_velocity_1e5_m_per_s": 3.33, "resistivity_times_mean_free_path_1e-16_ohm_m2": 19.7, "lowest_plasma_frequency_eV": 0.38, "highest_plasma_frequency_eV": 4.29, "resistivity_times_mean_free_path_along_best_axis_1e-16_ohm_m2": 10.9, "resistivity_times_mean_free_path_along_worst_axis_1e-16_ohm_m2": 824}, "structure": {"cell": {"a": 3.042, "b": 4.258, "c": 8.534}, "sites": [["Mn", "1a", 0, 0, 0], ["Mn", "2r", 0, 0.5, 0.2488], ["Ir", "1f", 0.5, 0.5, 0], ["Ir", "1h", 0.5, 0.5, 0.5], ["Ir", "2s", 0.5, 0, 0.2566], ["Al", "1c", 0, 0, 0.5]], "relaxed_in": "r²SCAN", "starting_structure": "a calculated one from the Alexandria database"}, "ground_state": {"method": "r²SCAN", "program": "dft", "energy_above_hull_meV_per_atom": 41, "magnetic_order": "antiferromagnetic"}, "notes_on_the_results": {"notes": ["The plasma frequency is 4.29 eV along a, 3.52 along b and 0.38 along c, with a root mean square of 3.21. On their own k-mesh, these sums have 0.49 states per eV and atom at the Fermi level.", "The resistivity times λ is 10.9 × 10⁻¹⁶ Ω m² along a, 16.7 along b and 824 along c, with a harmonic mean of 19.7.", "The remaining notes are on the crystal's structure and ground state.", "The crystal's relaxation moved far from the starting structure."]}, "run_times": {"this_property": ["r²SCAN single point with band energies, 41 runs (16 atoms, 384 k-points, spin-polarised): from 31 s to 73 s (both of those: bands at 377 k-points) on 16 vCPUs (AMD EPYC), summing to 37 min.", "BoltzTraP2, band interpolation and Boltzmann transport, 5 runs (16 atoms): from 5 s (16 bands, 80 irreducible k-points) to 68 s (18 bands, 2,980 irreducible k-points) on 4 vCPUs (AMD EPYC), summing to 1.8 min.", "BoltzTraP2, band interpolation and Boltzmann transport (16 atoms, 18 bands, 7,920 irreducible k-points): 4.2 min on 32 vCPUs (AMD EPYC).", "Together these used 12 vCPU-hours."]}}